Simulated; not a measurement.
{"formula": "Al", "space_group": "Fm-3m", "property": "sound speeds, the Debye temperature, and rough estimates of the thermal conductivity", "method": {"name": "Christoffel's equation for sound, starting from the crystal as relaxed in revPBE+D3", "program": "dft", "run_in": "revPBE+D3", "by_quantity": ["Debye temperature, longitudinal speed of sound, transverse speed of sound: revPBE+D3, from the elastic constants"], "in_general": "The elastic constants, from strained cells in the ground state's own method, give the speeds and the Debye temperature. Cahill's model gives the conductivity of a glass, and Slack's formula a rough one for the crystal, with no scattering calculated and the anharmonicity guessed from Poisson's ratio. In our test on 51 measured crystals, with r²SCAN's elastic constants, Slack's was typically off by a factor of 2.6, either way. The ground state's own program gives the stresses. Our own scripts fit the elastic constants to them, and apply the published formulas."}, "structure": {"cell": {"a": 3.949}, "sites": [["Al", "4a", 0, 0, 0]], "relaxed_in": "revPBE+D3", "starting_structure": "a measured one from the Crystallography Open Database"}, "values": {"longitudinal_sound_speed_of_a_polycrystal_in_km/s": 7.3, "shear_sound_speed_of_a_polycrystal_in_km/s": 3.94, "Debye_mean_of_the_sound_speeds_in_km/s": 4.39, "highest_sound_speed_in_any_direction_in_km/s": 7.46, "lowest_sound_speed_in_any_direction_in_km/s": 3.63, "acoustic_impedance_of_a_polycrystal_in_MRayl": 21.2, "Debye_temperature_from_the_elastic_constants_in_K": 525, "least_lattice_thermal_conductivity_at_300_K_by_Cahill's_model_in_W/(m_K)": 1.12, "lattice_thermal_conductivity_at_300_K_by_Slack's_formula_in_W/(m_K)": null}, "notes_on_the_results": {"notes": ["Sound, from the elastic constants by the DFT code's revPBE+D3: in a polycrystal 7.30 km/s lengthwise and 3.94 in shear, from a bulk modulus of 94.7 GPa, a shear modulus of 45.1 GPa and a density of 2.91 g/cm³. Its acoustic impedance is 21.2 MRayl.", "The three waves' speeds in km/s are 7.08, 4.16 and 4.16 along a. Over all directions they range from 3.63 to 7.46.", "Debye temperature: 525 K, from a mean speed of 4.39 km/s, which is over the single crystal's directions and weights the slowest waves most.", "Cahill's model gives 1.12 W/(m K) at 300 K for the conductivity that its lattice would have as a glass, which is roughly the least that it could have.", "In revPBE+D3 it is a metal, whose electrons carry and scatter heat, so Slack's estimate is left out."]}, "run_times": {"this_calculation": ["revPBE+D3 relaxation in a fixed cell for the elastic constants, 2 runs (1 atom, 29×29×29 k-mesh, 1 step): 5 s each on 4 vCPUs (AMD EPYC)."]}}